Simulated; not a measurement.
{"formula": "SrIn2O4", "space_group": "Pnma", "property": "point defect", "of": {"defect": "Li on Sr's site"}, "method": {"name": "DD-RSH-CAM supercell at one k-point, with the atoms relaxed from where r²SCAN left them after a search in PBEsol, and corrected for its size, with r²SCAN's changes of energy in a larger supercell of 168 atoms", "program": "VASP 6.6.1, with our DFT code for the band gap and the permittivities, and pydefect 0.10.1 for the correction", "known_error": "Four deep acceptors' levels were 0.4 to 1.2 eV deeper than measured; those tests had no larger supercell and no relaxation in the hybrid."}, "notes": ["Charges from +1 to −1 were calculated, in a supercell of 84 atoms whose images lie 9.8 Å apart. There, at one mean-value k-point, away from Γ, VASP relaxed 25 defect structures with PBEsol, and then, with r²SCAN, the best at each charge that the defect held. A relaxation stops, often at its first step in the second functional, once it is predicted to gain under 4 meV more in the first or 8 meV in the second, and that gain is counted. One that runs out of steps may have up to 50 meV left. The size correction (after Kumagai and Oba) uses a static permittivity of 12.5 to 14.5 by axis.", "This Li has no valence electron left to give once the defect's charge is −1, so at +1 the further holes are on the host's atoms. Only the nearest neighbours are listed, so longer bonds may be left out.", "In our tests on nine oxides of Zn, Cd or main-group metals, DD-RSH-CAM's gap was always wider than the measured one, by 0.7 eV on average. So this gap may be too wide, and levels may lie nearer one edge or both than is given.", "The remaining notes are on the crystal's structure and ground state.", "The gap in r²SCAN is typically 20 to 30% too narrow, by our tests."], "values": {"host_band_gap_eV": 4.59, "stable_charges": [1, -1], "transition_levels": [{"charges": "+1/-1", "above_valence_band_eV": 1.94, "below_conduction_band_eV": 2.66}]}, "structure": {"cell": {"a": 9.85, "b": 3.276, "c": 11.531}, "sites": [["Sr", "4c", 0.2442, 0.25, 0.1526], ["In", "4c", 0.0695, 0.25, 0.3887], ["In", "4c", 0.0812, 0.25, 0.8939], ["O", "4c", 0.0805, 0.25, 0.5745], ["O", "4c", 0.2933, 0.25, 0.8334], ["O", "4c", 0.3792, 0.25, 0.5211], ["O", "4c", 0.4773, 0.25, 0.2828]], "relaxed_in": "r²SCAN", "starting_structure": "a measured one from the Crystallography Open Database"}, "ground_state": {"method": "r²SCAN", "program": "our DFT code", "energy_above_hull_meV_per_atom": 0, "magnetic_order": "none"}, "notes_on_the_results": {"notes": ["VASP then relaxed the perfect cell and three of the defect's structures in DD-RSH-CAM, on the same lattice. The perfect cell's atoms moved by up to 0.03 Å, which gained 0.12 eV, and the defect's structures were given the same moves beforehand. The valence-band top is the perfect cell's highest level, moved by r²SCAN's step from its k-point to the true top. The gap of 4.59 eV is DD-RSH-CAM's by our DFT code on r²SCAN's structure, plus the 0.03 eV by which relaxing widened it at the cell's k-point. DD-RSH-CAM's share of exact exchange falls from 100% at short range to 24% at long range, which is the inverse of the crystal's electronic permittivity, and is half way between at 0.3 Å.", "With r²SCAN, VASP also relaxed the states that are stable or nearly so in a larger supercell, of 168 atoms whose images lie 13.9 Å apart, and corrected them likewise. That changed their energies by −0.04 eV at +1, −0.04 eV at 0 and −0.07 eV at −1. DD-RSH-CAM wasn't run in that cell, and its energies at those charges are given the same changes.", "As the Fermi level rises through the gap, the defect's charge goes from +1 to −1. (+1/−1) lies 1.94 eV above the valence-band top and 2.66 eV below the conduction-band bottom. It takes more than one electron at once (negative U), and there the charge 0 lies 0.35 eV higher.", "Counting from the valence-band top, the study from r²SCAN's energies, in HSE06's gap of 3.5 eV, has (+1/−1) at 0.96 eV. That puts (+1/−1) 2.51 eV below HSE06's conduction-band bottom.", "At a charge of −1, it has 4 O at 2.20 to 2.23 Å, where Sr had 8 O at 2.54 to 2.75 Å (of which 4 O are now 3.34 to 3.56 Å away), and lies 0.9 Å off the site. At a charge of +1, it has 4 O at 1.94 to 2.43 Å, where Sr had 8 O at 2.54 to 2.75 Å (of which 4 O are now 3.18 to 3.71 Å away), and lies 0.9 Å off the site, and one O atom has moved 1.2 Å off its site, and two O have formed a bond of 1.46 Å.", "The defect's own relaxation in DD-RSH-CAM gained 0.19 eV at +1, 0.12 eV at 0 and 0.02 eV at −1.", "The following capture's numbers are only for information, and aren't settled, since one of its two states isn't counted as stable. At a charge of 0 the defect can capture an electron from the conduction-band bottom, which frees 3.00 eV. The atoms then move, by 2.9 amu^½ Å in mass-weighted distance, and give 1.31 eV to phonons, so the emission peaks at 1.69 eV. Of that relaxation, 0.29 eV is the correction for the cell's size, mostly for the ions' polarisation beyond it. The motion and its forces are only those within the cell. By the forces that set off that motion, the phonons' mean energy is 48 meV, and so the Huang–Rhys factor is 28. That makes the band 0.59 eV wide at half its height in the cold, and 0.69 eV at 300 K. The two states' parabolas cross 0.54 eV up, which is the classical barrier to capture without light. Any error in DD-RSH-CAM's gap passes into these energies. This capture is at the level (0/−1), 1.59 eV above the valence-band top and 3.00 eV below the conduction-band bottom. That isn't among the levels above, since the state at a charge of 0 misses being stable by 0.35 eV where it comes nearest. In that state, with one unpaired electron and 76% of the atoms' spin on one O, it has 4 O at 2.02 to 2.33 Å, where Sr had 8 O at 2.54 to 2.75 Å (of which 4 O are now 3.27 to 3.69 Å away), and lies 0.9 Å off the site."]}, "run_times": {"this_property": ["Our DFT code, r²SCAN DFPT permittivity and Born charges with their ground state (28 atoms, 48 k-points, further k-points of its own for the field's response): 88 s on 16 vCPUs (AMD EPYC).", "Our DFT code, RPA@r²SCAN dielectric matrix at one q-point with its ground state (28 atoms, 3 k-points, 1,552 empty bands, 150 eV screening cutoff): 34 s on 16 vCPUs (AMD EPYC).", "Our DFT code, DD-RSH-CAM single point (28 atoms, 24 k-points): 81 s on 16 vCPUs (AMD EPYC).", "Our DFT code, DD-RSH-CAM's screened stand-in single point with band energies (28 atoms, 24 k-points, bands at 7 k-points): 3.5 min on 16 vCPUs (AMD EPYC).", "Our DFT code, r²SCAN single point (28 atoms, 24 k-points): 14 s on 4 vCPUs (Intel Xeon 6975P-C).", "Our DFT code, HSE06 single point with band energies (28 atoms, 24 k-points, bands at 7 k-points): 2.5 min on 16 vCPUs (AMD EPYC).", "Our DFT code, r²SCAN single point with band energies (28 atoms, 81 k-points, bands at 4 k-points): 41 s on 4 vCPUs (Intel Xeon Platinum 8259CL).", "Our DFT code, r²SCAN DFPT Γ-point phonons, permittivity and Born charges with their ground state (28 atoms, 48 k-points, further k-points of its own for the field's response): 22 min on 4 vCPUs (Intel Xeon Platinum 8259CL).", "pydefect, finite-size charge corrections, 40 runs: 2 to 4 s each on 4 vCPUs, summing to 1.9 min.", "Its runs, timed or not, include those on the perfect crystal, and the semilocal search for the defect's structures."]}}